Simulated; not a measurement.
{"formula": "Ba2CuAl", "space_group": "R3m", "property": "optical response and colour of a metal", "method": {"name": "r²SCAN+rVV10", "program": "dft", "known_error": "In our tests on 21 metals, its reflectance near 633 nm missed the measured one by 4 percentage points in the median, but by 19 to 28 in copper, TiN and AuAl₂, and in an earlier test by 38 in VN."}, "notes": ["The spectrum is that of independent particles, without local fields or spin–orbit coupling. The free electrons' damping isn't calculated, but taken as 0.1 eV. The transitions between bands are smeared by 0.1 eV, and their lifetimes, which would smooth peaks and dips, are left out.", "A reflectance is a flat surface's at normal incidence, and the colour is that of its mirror reflection in daylight. They and ε are means over polarisations. The film is free-standing and has that mean ε, and the sunlight is AM1.5G. The sphere is far smaller than the wavelength, and a value for a range is a mean over photon energy. The dip is the lowest clear local minimum from 390 to 750 nm, and its place is only rough.", "r²SCAN+rVV10 puts the filled d bands of Cu too high, so any transitions from them begin too low, in a true metal by some tenths of an eV. These are the figures of the magnetic order that is given, and can change much with that order. The plasma energy and colour can be far off if the moments are false. Local fields would change ε most for light polarised perpendicular to its layers.", "The lowest plasmon is taken as the first energy at which ε₁ rises through zero with an ε₂ under 2, or under 5 if that zero is sharp. The strongest peak of energy loss can lie far higher."], "caution": "The crystal's structure or ground state is in some doubt; see the notes after the results.", "structure": {"cell": {"a": 4.501, "c": 26.277}, "sites": [["Ba", "3a", 0, 0, 0], ["Ba", "3a", 0, 0, 0.1683], ["Cu", "3a", 0, 0, 0.4175], ["Al", "3a", 0, 0, 0.751]], "relaxed_in": "r²SCAN+rVV10", "starting_structure": "a calculated one from the Alexandria database"}, "values": {"unscreened_plasma_energy_of_free_electrons_eV": 2.76, "least_unscreened_plasma_energy_over_polarisations_eV": 2.13, "polarisation_of_plasmon_and_onset": "across c", "lowest_plasmon_eV": 7.84, "interband_onset_eV": null, "reflectance_percent": {"450 nm": 46, "550 nm": 63, "633 nm": 65, "650 nm": 65}, "permittivity_at_633_nm": {"ε1": -8.6, "ε2": 8.1}, "dip_in_reflectance": {"wavelength_nm": 400, "reflectance_percent": 24}, "interband_ε2": {"0.5 eV": 38, "0.75 eV": 41, "1 eV": 36, "1.25 eV": 28, "1.5 eV": 18, "2 eV": 7.4, "3 eV": 3.2, "5 eV": 2.7}, "plasmonic_quality_−ε1/ε2_at_633_nm": 1.1, "colour_CIELAB": {"L*": 83, "a*": -5, "b*": 15, "C*": 16}, "sunlight_absorbed_by_an_opaque_piece_percent": 40, "daylight_through_a_10_nm_film_percent": 54, "width_of_hyperbolic_range_eV": 0.0, "absorption_of_a_small_sphere_in_water_um2_per_um3": {"400 to 700 nm": 46, "700 to 1350 nm": 6.4}, "mean_interband_ε2_from_800_to_2500_nm": 33}, "ground_state": {"method": "r²SCAN+rVV10", "program": "dft", "energy_above_hull_meV_per_atom": 77, "magnetic_order": "ferromagnetic", "kind_of_order_is_decided_in_this_method": false}, "notes_on_the_results": {"notes": ["The free electrons' plasma energy is 2.76 eV (3.0 across c and 2.1 along c). The plasmon is given for light polarised across c, where the crystal conducts best. That polarisation's ε₁ first rises through zero at 0.45 eV, but with an ε₂ of 51 that is too damped to count as a plasmon. The lowest zero that is sharp, or has little loss, is the plasmon at 7.84 eV. By axis, the lowest plasmons are: 7.84 eV (a zero at 0.45 eV is too damped) across c and 5.31 eV (a zero at 0.32 eV is too damped) along c.", "Up to 8 eV, the mean ε₂ of the transitions between bands has local peaks of 42 at 0.7 eV and 5.6 at 3.5 eV. For light polarised across c, the ε₂ of the transitions between bands is already over 1 at 0.3 eV, the lowest energy that is looked at, so no onset is given. A clear window, in which it stays under 1 just above the plasmon, is looked for only where the plasmon lies under 5 eV.", "At 633 nm, by axis, ε is −12 + 8.3i across c and −2.7 + 7.8i along c. Depending on the polarisation, it reflects 74% across c and 47% along c, a contrast of 27 points.", "Between 0.5 and 5 eV, a small sphere of it in water absorbs with its most prominent peak at 2.68 eV, where its cross-section for each volume is 94 μm² per μm³ and ε is −3.3 + 2.3i for the polarisation that absorbs most. The sphere's plasmon needs ε₁ near −3.5 and a small ε₂.", "From 2.60 eV to 3.09 eV, ε₁ is negative for one polarisation and positive for another, and that is the widest of several such stretches. But to count as hyperbolic it has to be larger in size than ε₂ in both, and no such range is 0.05 eV wide. Within that stretch it comes nearest at 2.99 eV, where ε is −0.67 + 2.5i across c and 1.2 + 4.6i along c.", "The remaining notes are on the crystal's structure and ground state.", "The magnetic order is undecided, since no order with opposed spins was tried. DFT often gives a metal weak moments that the real one lacks, so this one's may not be real."]}, "run_times": {"this_property": ["r²SCAN+rVV10 single point with independent-particle optics (4 atoms, 1,350 k-points, 73 bands, k·p interpolation between the k-points, spin-polarised): 53 s on 16 vCPUs (Intel Xeon)."]}}